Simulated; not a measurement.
{"fragment": "cyclo[CCHCH2CHCHCHCH2CH]", "formula": "C8H9", "face": "Rh(111)", "about": "Part of a network of reactions for the thermal atomic layer deposition of Rh on itself. The slab was cut from the crystal at rev-vdW-DF2's lattice (a = 3.811 Å), and is 6.6 Å thick, with its lowest 50% of atoms held. In rev-vdW-DF2's tests of this slab with Cl, CO and an adatom, a finer k-mesh than the energies' moved an energy of adsorption by up to 0.01 eV (0.6%), a wider cell (where the site was the same) by 0.04 eV (2.1%), and more held layers by 0.06 eV (3.0%), where the percentages are of those energies' mean size. The clean slab has no moment in rev-vdW-DF2, but r²SCAN+rVV10 has a magnetic state that is 3 meV an atom lower, which isn't used.", "method": "Plane-wave PAW DFT. rev-vdW-DF2 made the structures and vibrations, from starts that learned potentials proposed, and r²SCAN+rVV10, optB88-vdW and RPBE are single points on those structures. optB88-vdW is close kin to rev-vdW-DF2, so their agreement shows little, and RPBE has no dispersion, so it binds large fragments too weakly. A star marks what is adsorbed. Each fragment is alone in its cell on a clean face, where a film that grows is crowded and rough. Energies are electronic, with no zero-point energy unless they say so. The slab is Rh64, with its lowest 32 atoms held, in a cell of 1.01 nm² by 22.5 Å, with a dipole correction. Its k-mesh is 2×2 shifted for structures and 3×3 shifted for energies, which are extrapolated from a Gaussian smearing of 0.2 eV. Each energy had a search for lower electronic states. rev-vdW-DF2's also tested for a magnet, and the other methods have spin only where it found one. Free molecules and solids were relaxed in rev-vdW-DF2 too, in cells and meshes of their own, and each method has one cutoff for them and the slab. Atoms count as bonded within 1.22 times the sum of their covalent radii plus 0.1 Å, and hollows of different stacking aren't told apart. Wavenumbers are with the slab held still, so by the reduced mass the stretch of a bond to one of its atoms is too low, by up to about half where that atom is much the lighter.", "search": "The learned potential PET-MAD relaxed 112 starts, which were made by docking it at random sites. It then tried 96 changes to the lowest. Another learned potential relaxed 144 more starts. DFT relaxed 4 of the proposed structures.", "known_errors": ["Against 9 binding energies of H, O and small molecules on Ru, Rh and Ir, derived from measurements, the mean absolute error was 0.33 eV (29% of the mean size) in rev-vdW-DF2, 0.49 (43%) in r²SCAN+rVV10, 0.33 (29%) in optB88-vdW and 0.29 (25%) in RPBE. In rev-vdW-DF2, all of them were too strong. RPBE's error is mostly that of NH₃ and two alkanes, which it binds too weakly or not at all. In rev-vdW-DF2, 7 differences between them of over 0.2 eV (0.61 on average) were 25% off, and 100% had the right sign. So rev-vdW-DF2 missed our pass mark (0.2 eV and 25%, with differences under 50% off and 85% right in sign). Trends between faces are barely tested. No measured case had a halogen, a precursor or a large ligand, or was on Mo or a compound.", "A random 75 early fragments were searched again, about three times as hard and from another seed. In rev-vdW-DF2 that found a state over 0.1 eV lower (3% of a mean formation energy) in 6 of them, by at most 0.8 eV. The larger ones among them had had about 50 to 65 starts on PET-MAD, where later ones have 112."], "first_starts_that_became_something_else_on_PET-MAD": {"cyclo[CCCH2CHCHCHCH2CH]* + H*": 4, "[C]1[CH][CH2][CH]2[CH][CH][CH2][CH]12*": 3, "cyclo[CCHCH2CHCCHCH2CH]* + H*": 3, "[CH]1[CH][CH]2[CH2][CH][C]2[CH][CH2]1*": 2, "others": 4}, "formation_energy_eV": {"reaction": "8 CH4(g) → cyclo[CCHCH2CHCHCHCH2CH]* + 11.5 H2(g)", "rev-vdW-DF2": 6.69, "r²SCAN+rVV10": 7.37, "optB88-vdW": 6.8, "RPBE": 9.88, "range": "3.19 eV, 42% of their mean size (0.68 eV without RPBE)", "signs": "agree"}, "in_rev-vdW-DF2": {"bonded": "C to 3 Rh; C to 1 Rh (×5)", "bonds_to_the_slab_Å": {"C1–Rh(s)": [2.06, 2.2, 2.52], "C2–Rh(s)": [2.1], "C7–Rh(s)": [2.17], "C9–Rh(s)": [2.25], "C11–Rh(s)": [2.16], "C16–Rh(s)": [2.11]}, "own_bonds_Å": {"C1–C2": 1.44, "C2–C4": 1.53, "C4–C7": 1.53, "C7–C9": 1.46, "C9–C11": 1.43, "C11–C13": 1.52, "C1–C16": 1.45, "C13–C16": 1.52}, "bader_charge_e": -0.32, "bader_charges_e": {"C1": -0.21, "C2": -0.09, "C4": 0.05, "C7": -0.08, "C9": -0.09, "C11": -0.08, "C13": 0.05, "C16": -0.07}, "work_function_eV": {"clean": 5.43, "with_it": 4.33}, "d_band_centre_of_the_bonded_atoms_when_clean_eV": -1.77, "largest_move_of_a_slab_atom_Å": 0.18, "wavenumbers_cm-1": "90 139 155 209 244 292 312 357 371 382 414 510 553 586 636 677 735 766 783 796 836 853 875 902 943 978 1000 1034 1110 1161 1201 1213 1227 1252 1277 1320 1328 1347 1376 1389 1411 1420 2793 2864 2875 2915 2954 2955 2965 2969 2990", "poses_and_their_eV_above_it_on_the_structures_mesh": [["C to 3 Rh; C to 1 Rh (×5)", 0.0], ["C to 2 Rh; C to 1 Rh (×5)", 0.01], ["C to 2 Rh; C to 1 Rh (×5)", 0.4], ["C to 2 Rh; C to 1 Rh (×5)", 0.42]], "structure_Å": "C1 0.00 0.00 1.66; C2 -0.96 1.02 2.00; H3 -0.51 2.03 2.09; C4 -2.25 0.93 2.82; H5 -2.58 1.97 2.98; H6 -2.03 0.52 3.83; C7 -3.46 0.18 2.24; H8 -4.39 0.58 2.65; C9 -3.48 -1.27 2.17; H10 -4.50 -1.69 2.26; C11 -2.44 -2.24 2.29; H12 -2.83 -3.24 2.50; C13 -1.06 -2.05 2.90; H14 -1.15 -1.53 3.88; H15 -0.69 -3.06 3.14; C16 0.04 -1.39 2.08; H17 1.04 -1.70 2.42; Rh(s) 0.01 -1.93 0.04; Rh(s) -1.35 0.49 0.00; Rh(s) 1.33 0.44 0.15; Rh(s) -4.00 0.46 0.15; Rh(s) -2.69 -1.94 0.17"}, "run_times": ["a search for a fragment's poses with the learned potential PET-MAD (81 atoms): 401 s on 16 vCPUs (AMD EPYC).", "relaxations with a learned potential, and not DFT (81 atoms): 24 s on one shared H100.", "rev-vdW-DF2 relaxation of a slab, 5 runs (64 to 81 atoms): 27 to 86 s each on 16 vCPUs (AMD EPYC).", "rev-vdW-DF2 single point on a slab, with a search for lower electronic states, 3 runs (64 to 81 atoms): 21 to 254 s each on 16 vCPUs (AMD EPYC).", "r²SCAN+rVV10 single point on a slab, with a search for lower electronic states, 2 runs (64 to 81 atoms): 103 to 122 s each on 16 vCPUs (AMD EPYC).", "optB88-vdW single point on a slab, with a search for lower electronic states, 2 runs (64 to 81 atoms): 43 to 45 s each on 16 vCPUs (AMD EPYC).", "RPBE single point on a slab, with a search for lower electronic states, 2 runs (64 to 81 atoms): 26 to 32 s each on 16 vCPUs (AMD EPYC).", "rev-vdW-DF2 force constants of an adsorbate by finite differences in the DFT code, 3 runs (81 atoms): 399 to 491 s each on 16 vCPUs (AMD EPYC)."]}